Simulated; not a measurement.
{"formula": "Mn3In4Cl10", "space_group": "I4/mmm", "property": "electric field gradients and quadrupole couplings", "method": {"name": "r²SCAN+U+rVV10 (U = 1.7 eV on Mn)", "program": "dft", "known_error": "In our tests on 74 crystals, none a known magnet or with a U, 83 quadrupole couplings lay typically 10% from the measured ones, but small ones can be far off, and in four salts with nearly degenerate d orbitals Fe's Mössbauer splittings were mostly 1.6 to 3 times too large."}, "notes": ["The gradients are for atoms at rest. Vzz is the tensor's principal value of largest size. A coupling is the size of eQVzz/h, for the isotope's tabulated quadrupole moment Q (Stone, IAEA, INDC(NDS)-0833, 2021). A site's number counts its element's sites in the structure's order.", "Spin–orbit coupling is left out, which can move the gradients at and beside In. In our tests it moved some heavy elements' by next to nothing, and Bi's in Bi₂Se₃ by over half.", "The gradients are those of the magnetic state, whose order, uneven filling of the orbitals or slight distortion can give a site a gradient or an asymmetry that the structure's symmetry forbids. Where it makes a site's atoms differ, the largest is given. An NQR line leaves out the hyperfine field of that order, which would split it.", "The remaining notes are on the crystal's structure and ground state.", "In our tests on five chlorides and bromides, the gap in r²SCAN with a U was up to 1.5 eV too narrow.", "r²SCAN+U+rVV10 can choose the wrong magnetic order, or give one to a crystal that really has none."], "values": {"sites": {"Mn1": {"Vzz_1e21_V_per_m2": -0.34, "asymmetry": 0.0, "isotope": "55Mn", "quadrupole_coupling_size_MHz": 2.72, "highest_NQR_line_MHz": 0.817}, "Mn2": {"Vzz_1e21_V_per_m2": -0.76, "asymmetry": 0.0, "isotope": "55Mn", "quadrupole_coupling_size_MHz": 6.09, "highest_NQR_line_MHz": 1.83}, "In1": {"Vzz_1e21_V_per_m2": -2.47, "asymmetry": 0.0, "isotope": "115In", "quadrupole_coupling_size_MHz": 46.0, "highest_NQR_line_MHz": 7.67}, "In2": {"Vzz_1e21_V_per_m2": 0.099, "asymmetry": 0.01, "isotope": "115In", "quadrupole_coupling_size_MHz": 1.85, "highest_NQR_line_MHz": 0.308}, "Cl1": {"Vzz_1e21_V_per_m2": 7.99, "asymmetry": 0.07, "Vzz_axis": "at right angles to c (towards a neighbouring Mn)", "isotope": "35Cl", "quadrupole_coupling_size_MHz": 15.8, "highest_NQR_line_MHz": 7.9}, "Cl2": {"Vzz_1e21_V_per_m2": 8.24, "asymmetry": 0.0, "Vzz_axis": "along c (towards a neighbouring Mn)", "isotope": "35Cl", "quadrupole_coupling_size_MHz": 16.3, "highest_NQR_line_MHz": 8.14}, "Cl3": {"Vzz_1e21_V_per_m2": 5.58, "asymmetry": 0.0, "Vzz_axis": "along c (towards a neighbouring Mn)", "isotope": "35Cl", "quadrupole_coupling_size_MHz": 11.0, "highest_NQR_line_MHz": 5.51}, "Cl4": {"Vzz_1e21_V_per_m2": 7.75, "asymmetry": 0.12, "Vzz_axis": "at right angles to c (towards a neighbouring Mn)", "isotope": "35Cl", "quadrupole_coupling_size_MHz": 15.3, "highest_NQR_line_MHz": 7.67}}}, "structure": {"cell": {"a": 4.986, "c": 35.444}, "sites": [["Mn", "2a", 0, 0, 0], ["Mn", "4e", 0, 0, 0.1424], ["In", "4e", 0, 0, 0.2988], ["In", "4e", 0, 0, 0.4315], ["Cl", "4c", 0, 0.5, 0], ["Cl", "4e", 0, 0, 0.0704], ["Cl", "4e", 0, 0, 0.212], ["Cl", "8g", 0, 0.5, 0.1388]], "relaxed_in": "r²SCAN+U+rVV10 (U = 1.7 eV on Mn)", "starting_structure": "a calculated one from the Alexandria database"}, "ground_state": {"method": "r²SCAN+U+rVV10", "program": "dft", "energy_above_hull_meV_per_atom": 33, "magnetic_order": "antiferromagnetic"}, "notes_on_the_results": {"notes": ["By Löwdin's projections, Cl1's p orbital along the axis of Vzz holds 1.81 electrons, and the two across it 1.88 each on average; Cl2's p orbital along the axis of Vzz holds 1.81 electrons, and the two across it 1.89 each on average; Cl4's p orbital along the axis of Vzz holds 1.81 electrons, and the two across it 1.88 each on average. These counts move charge from anions to cations, so they compare only between sites with like neighbours, and to about 0.03 electron. In our tests an imbalance of under 0.2 electron followed the gradient poorly."]}, "run_times": {"this_property": ["r²SCAN+U+rVV10 single point with electric field gradients (34 atoms, 60 k-points, spin-polarised): 1.9 min on 16 vCPUs (Intel Xeon).", "r²SCAN+U+rVV10 single point (34 atoms, 60 k-points, spin-polarised): 2.0 min on 16 vCPUs (Intel Xeon).", "Together these used 61 vCPU-minutes."]}}